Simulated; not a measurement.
{"material": "amorphous Si₅₂La₄₈ oxynitride with 6% N", "family": "silicate, aluminate and oxynitride glasses", "design": {"Al": 0, "Mg": 0, "Sr": 0, "La": 48, "Y": 0, "Sc": 0, "Ta": 0, "Ti": 0, "nitrogen": 6}, "nominal_atomic_percent": {"Si": 19.2, "La": 17.72, "O": 59.3, "N": 3.79}, "method": "A learned potential (a NEP fitted to r²SCAN) cooled 16 melts of about 401 atoms from 3738 K at 7 K/ps in LAMMPS. Anions were kept from pairing in the melts, and any percentage of N in the name is of the anions. The densities and neighbours are the potential's, at 300 K, over the 16 that stayed amorphous. The mean coordination counts the anions around a cation, which lie within 3.2 Å of La and 2.1 Å of Si, or 0.1 Å more for nitrogen. The neighbours are counted in the same way. The rest are means over small cells, which the potential quenched faster. r²SCAN in the DFT code relaxed the atoms without spin, in a cell whose volume the potential had set, and HSE06 was run on the result. A gap lies between a cell's highest filled and lowest empty levels at Γ, so tail and defect states count. The formation energy is from the elements' crystals and O₂ and N₂ molecules, with no correction. The quench is many orders of magnitude faster than any real melt's, and the glass has no hydrogen or pores, so a deposited film may be denser or lighter. This composition may crystallise, unmix or lose nitrogen when it is really melted.", "check_against_measurements": {"summary": "This method's density was compared with 56 measurements on bulk silicate, aluminate and oxynitride glasses, of which 23 were new after the potential's last refit. It was 4% low on average and 11% low at worst, in the only glass with Ta, and a change between two glasses was off by 3.7% (root mean square). Only one glass had Ti, and every one with nitrogen also had Mg, Sr, Sc, Y or La. The number density is the same quantity over the known mean mass, so it has the same errors. No deposited film was compared, and nor was any gap, formation energy or coordination number.", "properties": {"density": {"bar": "met", "least_change_taken_as_resolved": "8%"}, "number density": {"bar": "met", "least_change_taken_as_resolved": "8%"}}}, "density_g_per_cm3": {"mean": 4.518, "standard_error": 0.011}, "atoms_per_nm3": {"mean": 67.974, "standard_error": 0.169}, "mean_coordination": {"mean": 5.558, "standard_error": 0.014}, "formation_energy_ev_per_atom": {"mean": -3.21, "standard_error": 0.015}, "r2scan_gap_ev": {"mean": 3.883, "standard_error": 0.123}, "hse06_gap_ev": {"mean": 4.949, "standard_error": 0.141}, "each_glass_density_g_per_cm3": [4.47, 4.519, 4.524, 4.56, 4.528, 4.556, 4.507, 4.539, 4.516, 4.588, 4.538, 4.483, 4.556, 4.513, 4.492, 4.401], "neighbours": {"La": {"O": {"number": 6.908, "distance_angstrom": 2.569}, "N": {"number": 0.338, "distance_angstrom": 2.727}}, "Si": {"O": {"number": 3.576, "distance_angstrom": 1.64}, "N": {"number": 0.424, "distance_angstrom": 1.708}}}, "small_cells": {"asked": 6, "relaxed": 6, "with_hse06": 6, "whose_relaxation_ended_early": 0, "with_crystalline_order": 0}, "run_times": ["a learned potential's quench at 7 K/ps in LAMMPS, 4 melts to a run, 4 runs (401 atoms): 2,391 to 4,129 s each on 4 vCPUs (AMD EPYC, Intel Xeon).", "a learned potential's quench of 6 small cells in LAMMPS (81 atoms): 235 s on 4 vCPUs (AMD EPYC).", "r²SCAN relaxation, 6 runs (76 to 81 atoms): 47 to 122 s each on 16 vCPUs (AMD EPYC, Intel Xeon).", "r²SCAN single point, 6 runs (76 to 81 atoms): 9 to 21 s each on 16 vCPUs (AMD EPYC, Intel Xeon).", "HSE06 single point, 6 runs (76 to 81 atoms): 23 to 39 s each on 16 vCPUs (Intel Xeon)."]}